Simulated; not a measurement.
{"property": "migration barrier of a dopant or an impurity", "host": "GeO2", "host_structure": "rutile", "guest": "Sn", "defect": "interstitial Sn", "charge": 4, "unpaired_electrons": 0, "choice_of_charge": "A rough first look in r²SCAN tried the charges +4, +2 and 0, and set aside 0, for which it had no lowest form that held its carriers. This one was taken as the lowest of the rest over part of the gap. It needn't be the stable one at a given Fermi level.", "definition": "The highest point of the lowest path that was found on which the guest can travel without end in at least one direction, counted from the defect's lowest form (a form is a relaxed local minimum), at a fixed charge and spin. As for diffusion in equilibrium, the path needn't pass through that form, though a guest that starts there has to get out of it first. The guest may take a host atom's site while that atom stays beside it (within 3.3 Å for the lowest form, unless the path has a lower one, and about 4.7 Å on the way, or 0.3 Å more in the larger cell). It leaves out the energy to form the defect, and any trapping at others.", "method": "Plane-wave PAW DFT in our DFT code, on the host's r²SCAN lattice, with the supercell fixed and all atoms free. Forms were relaxed from many starts and joined by climbing-image elastic bands, in r²SCAN at 420 eV, in 96 sites with one mean-value k-point. The search then went on from its low forms and hops in 288 sites with one mean-value k-point. In all it took 99 relaxations and 80 bands in r²SCAN. r²SCAN's barrier is from single points on the deciding structures, at 520 eV with 2×2×2 k-points. HSE06's adds to each of those the change from r²SCAN to HSE06 in the 96-site cell, where both relaxed the forms and the bands. HSE06 had no search of its own. The barrier has no spin polarisation. Single points at 420 eV, with the searches' k-points, then tested the lowest form and the highest saddle against r²SCAN's triplet and, if that lay under 2.5 eV above, against a start with opposite spins. Warnings about magnetism can come from those. A charged cell has a uniform background, and no correction, which would nearly cancel in a barrier. There is no zero-point, thermal, spin–orbit or added dispersion term.", "known_errors": "Against measured barriers of interstitials, r²SCAN missed 13 in covalent semiconductors, mostly silicon, by 0.11 eV on average (at worst 0.75 too low); 5 of H, Li and He in TiO₂, SnO₂ and In₂O₃ by 0.42 eV on average (at worst 1.15 too low); and 10 loosely measured ones, most in nitrides, by 0.43 eV on average (at worst 1.15 too low). HSE06 did about as well. None was of a halogen or in HfO₂, ZrO₂ or Al₂O₃, and a measured barrier can include trapping or be along a harder direction. The search can miss a lower form or path. A second one, with other random starts and twice the effort, moved 3 of 97 barriers by over 0.1 eV. VASP, on the same structures, came within 0.02 eV of 18 r²SCAN barriers of closed-shell defects in hosts with a gap, on average, and 0.11 at worst.", "migration_barrier_eV": {"r2SCAN": 2.24, "HSE06": 2.33}, "r2SCAN_barrier_is_for_travel": "along [0 1 0]", "directions": {"about": "These are r²SCAN's as relaxed, and those by extent count from form A. Directions and planes are in the conventional cell, and stand for their equivalents, which together may span more dimensions than one path does. All but the lowest had a lighter search, and so are upper bounds.", "r2SCAN_barriers_by_extent_of_travel_eV": {"along [0 1 0]": 2.24, "in all three dimensions": 2.62}, "if_it_never_rests_on_a_host_site": {"r2SCAN_barrier_eV": 1.25, "from_a_form_whose_r2SCAN_energy_is_eV": 1.37, "which_is": "Sn between the sites. Nearest to the guest are 4 O at 1.90 to 1.98 Å and 2 O at 2.26 Å."}}, "path": {"about": "Structures and energies here are r²SCAN's as relaxed, before the final single points, and energies count from form A. A letter stands for all of a form's copies by symmetry, and a hop may be taken either way. Up to five of the lowest forms are listed, with those on the path. Other atoms than those named may lie well off their sites.", "forms": {"A": {"r2SCAN_energy_eV": 0.0, "is": "Sn on a site of Ge, with a displaced Ge atom 3.4 Å from it. Nearest to the guest are 6 O at 2.01 to 2.03 Å."}, "B": {"r2SCAN_energy_eV": 0.5, "is": "Sn on a site of Ge, with a displaced Ge atom 3.6 Å from it. Nearest to the guest are 6 O at 1.99 to 2.09 Å."}, "C": {"r2SCAN_energy_eV": 0.97, "is": "Sn on a site of Ge, with a displaced Ge atom 2.9 Å from it. Nearest to the guest are 6 O at 1.93 to 2.15 Å."}, "D": {"r2SCAN_energy_eV": 1.32, "is": "Sn 0.6 Å from a site of Ge, with a displaced Ge atom 2.7 Å from it. Nearest to the guest are 3 O at 1.90 to 1.91 Å and 3 O at 2.19 to 2.29 Å."}, "E": {"r2SCAN_energy_eV": 1.37, "is": "Sn between the sites. Nearest to the guest are 4 O at 1.90 to 1.98 Å and 2 O at 2.26 Å."}, "F": {"r2SCAN_energy_eV": 2.09, "is": "Sn between the sites. Nearest to the guest are 6 O at 1.93 to 2.05 Å."}}, "hops": [{"hop": 1, "between": ["C", "B"], "largest_moves": "Ge by 1.4 Å", "r2SCAN_energies_along_it_eV": [0.97, 1.33, 1.16, 0.69, 0.5]}, {"hop": 2, "between": ["B", "A"], "largest_moves": "Ge by 1.3 Å", "r2SCAN_energies_along_it_eV": [0.5, 0.83, 0.37, 0.05, 0.0]}, {"hop": 3, "between": ["D", "C"], "largest_moves": "Ge by 1.5 Å", "r2SCAN_energies_along_it_eV": [1.32, 1.62, 1.9, 1.46, 0.97]}, {"hop": 4, "between": ["E", "D"], "largest_moves": "Sn by 1.2 Å", "r2SCAN_energies_along_it_eV": [1.37, 1.46, 1.57, 1.43, 1.32]}, {"hop": 5, "between": ["E", "F"], "largest_moves": "Ge by 1.1 Å and Sn by 0.4 Å", "r2SCAN_energies_along_it_eV": [1.37, 1.49, 1.91, 2.24, 2.09], "is_the_highest": true}], "a_sequence_of_hops_that_repeats": [1, 2, 2, 1, 3, 4, 5, 5, 4, 3], "at_the_highest_saddle": "Nearest to the guest are 6 O at 1.92 to 2.11 Å."}, "r2SCAN_as_relaxed_by_sites_in_the_supercell_eV": {"96": 2.24, "288": 2.24, "96, for the larger cell's form and saddle": 2.24}, "structures": {"about": "The cells are the host's r²SCAN ones. The atoms are those within 4.5 Å of the guest, in Å from it, as r²SCAN relaxed them. The saddle needn't lie beside the lowest form.", "space_group": "P4_2/mnm (136)", "conventional_cell_ang": [[4.41, 0.0, 0.0], [0.0, 4.41, 0.0], [0.0, 0.0, 2.87]], "supercell_ang": [[8.821, 8.821, 8.609], [8.821, -8.821, -8.609], [-8.821, 8.821, -8.609]], "lowest_form": ["Sn 0.00 0.00 0.00", "O -0.89 -0.88 1.57", "O 0.89 0.88 1.58", "O -1.40 1.46 0.01", "O 1.40 -1.46 0.01", "O 1.02 0.92 -1.49", "O -1.02 -0.92 -1.49", "Ge 0.00 0.00 2.97", "O 1.31 3.09 0.10", "O -1.31 -3.09 0.10", "O 3.06 1.40 0.06", "O -3.06 -1.40 0.06", "Ge 1.75 0.13 -2.90", "Ge -1.76 -0.13 -2.90", "O -1.32 1.54 -2.79", "O 1.31 -1.54 -2.79", "Ge 2.21 2.21 1.54", "Ge -2.21 -2.21 1.54", "Ge -2.22 2.23 1.52", "Ge 2.22 -2.23 1.52", "O 1.34 -1.35 2.93", "O -1.34 1.35 2.93", "Ge 2.23 2.41 -1.30", "Ge -2.23 -2.41 -1.30", "Ge -2.27 2.41 -1.33", "Ge 2.27 -2.41 -1.33", "O 3.47 -0.80 -1.44", "O -3.47 0.80 -1.44", "O 3.52 -0.84 1.49", "O -3.52 0.84 1.49", "O -0.87 3.63 -1.37", "O 0.87 -3.63 -1.37", "O 0.87 -3.57 1.51", "O -0.87 3.57 1.51", "Ge 4.38 0.02 0.07", "Ge -4.38 -0.02 0.07", "O 3.05 1.40 -2.83", "O -3.05 -1.40 -2.83", "O -3.13 3.11 0.10", "O 3.13 -3.11 0.10", "O 1.37 3.16 -2.81", "O -1.37 -3.16 -2.81", "O 0.95 0.90 -4.26", "O -0.95 -0.90 -4.26", "O 1.35 3.07 2.96", "O -1.35 -3.07 2.96", "O 3.07 1.36 2.96", "O -3.07 -1.36 2.96", "Ge -0.03 4.48 0.10", "Ge 0.03 -4.48 0.09"], "highest_saddle": ["Sn 0.00 0.00 0.00", "O 1.74 0.81 -0.02", "O -1.61 -1.08 -0.04", "O -0.68 1.39 -1.28", "O -0.90 1.10 1.42", "O 0.77 -1.48 1.28", "O 0.78 -1.47 -1.31", "Ge 0.07 -2.78 -0.01", "Ge -2.46 -0.17 1.48", "Ge 0.12 2.91 -0.14", "Ge 2.56 -0.10 1.45", "Ge 2.55 -0.10 -1.49", "Ge -2.55 -0.24 -1.48", "O 1.41 0.67 2.75", "O 1.42 0.68 -2.80", "O -3.14 0.73 -0.03", "O -1.37 -0.95 -2.78", "O -1.41 -1.04 2.81", "O 0.90 2.88 1.42", "O 3.18 -1.05 -0.02", "Ge -0.02 2.00 2.83", "Ge 0.06 2.05 -2.91", "O 1.05 3.00 -1.60", "O -0.86 -3.27 1.42", "O -0.86 -3.27 -1.46", "Ge -0.02 -2.35 2.85", "Ge 0.00 -2.35 -2.87", "O -1.47 3.50 -0.02", "O 1.48 -3.79 -0.02", "O 3.73 1.24 1.42", "O 3.73 1.25 -1.46", "O -3.65 -1.53 1.41", "O -3.69 -1.58 -1.46", "O -3.07 0.75 -2.88", "O -3.11 0.72 2.89", "O 3.11 -1.05 2.85", "O 3.12 -1.05 -2.89", "O -0.83 1.15 4.25"]}, "warnings_in_any_run_including_those_set_aside": {"cutoff_below_recommended": "The cutoff of 420 eV is below the recommended 500 eV.", "neb_end_point": "The last end point is at least 0.239 eV higher than another geometry on the same side of the energy maximum, so the barrier from this end point is underestimated.", "lost_moment": "An atom or the cell lost its initial magnetic moment."}, "run_times": ["a first look at one charge, with several r²SCAN relaxations side by side, in our DFT code (97 atoms): 135 s on 16 vCPUs (AMD EPYC).", "a stretch of the search, which is many r²SCAN relaxations and elastic bands, in our DFT code, 2 runs (97 to 289 atoms): 5,487 to 6,970 s each on 16 vCPUs (AMD EPYC).", "r²SCAN single point, in our DFT code, 2 runs (97 atoms): 21 to 30 s each on 16 vCPUs (AMD EPYC, Intel Xeon).", "r²SCAN single point, at the higher cutoff and on the finer mesh, in our DFT code, 2 runs (289 atoms): 243 to 293 s each on 16 vCPUs (AMD EPYC).", "relaxations in r²SCAN and then in HSE06, in our DFT code (97 atoms): 84 s on 16 vCPUs (AMD EPYC).", "elastic bands in r²SCAN and then in HSE06, with their ends' relaxations, in our DFT code (97 atoms): 307 s on 16 vCPUs (AMD EPYC).", "HSE06 single point, in our DFT code (97 atoms): 70 s on 16 vCPUs (AMD EPYC).", "r²SCAN single points that test a closed shell against spin-polarised states, in our DFT code, 3 runs (97 to 289 atoms): 49 to 352 s each on 16 vCPUs (AMD EPYC)."]}